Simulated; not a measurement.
{"formula": "Sr2Ir2In3", "space_group": "C2/m", "property": "optical response and colour of a metal", "method": {"name": "r²SCAN", "program": "dft", "known_error": "In our tests on 21 metals, its reflectance near 633 nm missed the measured one by 4 percentage points in the median, but by 19 to 28 in copper, TiN and AuAl₂, and in an earlier test by 38 in VN."}, "notes": ["The spectrum is that of independent particles, without local fields or spin–orbit coupling. The free electrons' damping isn't calculated, but taken as 0.1 eV. The transitions between bands are smeared by 0.1 eV, and their lifetimes, which would smooth peaks and dips, are left out.", "A reflectance is a flat surface's at normal incidence, and the colour is that of its mirror reflection in daylight. They and ε are means over polarisations. The film is free-standing and has that mean ε, and the sunlight is AM1.5G. The sphere is far smaller than the wavelength, and a value for a range is a mean over photon energy.", "The lowest plasmon is taken as the first energy at which ε₁ rises through zero with an ε₂ under 2, or under 5 if that zero is sharp. The strongest peak of energy loss can lie far higher. Over 8 eV ε₁ often grazes zero, so the plasmon can be many eV wide, and another zero could have counted. Its energy hasn't been tested against measurement."], "structure": {"cell": {"a": 11.071, "b": 4.327, "c": 7.882, "beta": 115.87}, "sites": [["Sr", "4i", 0.3538, 0, 0.2221], ["Ir", "4i", 0.3732, 0, 0.7942], ["In", "2a", 0, 0, 0], ["In", "4i", 0.1426, 0, 0.4448]], "relaxed_in": "r²SCAN", "starting_structure": "a calculated one from the Open Quantum Materials Database"}, "values": {"unscreened_plasma_energy_of_free_electrons_eV": 3.11, "least_unscreened_plasma_energy_over_polarisations_eV": 2.28, "polarisation_of_plasmon_and_onset": "in the direction in which the crystal conducts best", "lowest_plasmon_eV": 11.64, "interband_onset_eV": null, "reflectance_percent": {"450 nm": 45, "550 nm": 43, "633 nm": 50, "650 nm": 52}, "permittivity_at_633_nm": {"ε1": -2.5, "ε2": 12}, "interband_ε2": {"0.5 eV": 57, "0.75 eV": 39, "1 eV": 31, "1.25 eV": 28, "1.5 eV": 20, "2 eV": 11, "3 eV": 12, "5 eV": 5.1}, "plasmonic_quality_−ε1/ε2_at_633_nm": 0.21, "colour_CIELAB": {"L*": 73, "a*": 5, "b*": 0, "C*": 5}, "sunlight_absorbed_by_an_opaque_piece_percent": 45, "daylight_through_a_10_nm_film_percent": 38, "width_of_hyperbolic_range_eV": 0.0, "absorption_of_a_small_sphere_in_water_um2_per_um3": {"400 to 700 nm": 19, "700 to 1350 nm": 6.3}, "mean_interband_ε2_from_800_to_2500_nm": 33}, "ground_state": {"method": "r²SCAN", "program": "dft", "energy_above_hull_meV_per_atom": 33, "magnetic_order": "none"}, "notes_on_the_results": {"notes": ["The free electrons' plasma energy is 3.11 eV (3.8 along b, 3.1 perpendicular to the ab plane and 2.3 along a). The plasmon is given for light polarised in the direction in which the crystal conducts best. With the transitions between bands, the lowest plasmon lies at 11.64 eV, where that polarisation's ε₁ rises through zero and ε₂, with the free electrons' part, is 0.89.", "Up to 8 eV, the mean ε₂ of the transitions between bands has a local peak of 13 at 2.7 eV. For light polarised in the direction in which the crystal conducts best, the ε₂ of the transitions between bands is already over 1 at 0.3 eV, the lowest energy that is looked at, so no onset is given. A clear window, in which it stays under 1 just above the plasmon, is looked for only where the plasmon lies under 5 eV.", "At 633 nm, by axis, ε is −8.4 + 13i along b, −1.2 + 11i nearly perpendicular to the bc plane and 2.3 + 12i at 4° from c. Depending on the polarisation, the reflectance runs from 43 to 63%, a contrast of 20 points.", "The absorption of a small sphere of it in water has no strong, clear peak between 0.5 and 5 eV, but rises to 81 μm² per μm³ by 5 eV. The sphere's plasmon needs ε₁ near −3.5 and a small ε₂.", "From 0.48 eV to 5.51 eV, ε₁ is negative for one polarisation and positive for another, and that is the widest of several such stretches. But to count as hyperbolic it has to be larger in size than ε₂ in both, and no such range is 0.05 eV wide. Within that stretch it comes nearest at 0.96 eV, where ε is −22 + 46i along b and 13 + 26i nearly perpendicular to the bc plane."]}, "run_times": {"this_property": ["r²SCAN single point with independent-particle optics (7 atoms, 400 k-points, 200-point k-mesh for the optics, 116 bands, k·p interpolation between the k-points): 2.8 min on 4 vCPUs (AMD EPYC)."]}}